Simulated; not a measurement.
{"formula": "Pt2Al3", "space_group": "P-3m1", "property": "barrier to an atom's migration", "of": {"atom": "Al", "mechanism": "interstitial", "path": "the easiest"}, "method": {"name": "r²SCAN in a supercell, on paths from nudged elastic bands in the learned potential PET-MAD", "program": "The DFT code, with UPET 0.3.1 and ASE 3.30 for the paths"}, "notes": ["The barrier is the least energy, above the lowest form of one isolated interstitial, at which the hops that were found join into an endless path. The energy to make the interstitial, its binding to other defects, and zero-point motion are left out.", "The supercell has 45 atoms and repeats every 9.0 Å, with the crystal's lattice held. The interstitial is neutral, since the crystal is a metal.", "The potential's own values, the hops' lengths and the size corrections come from structures that the learned potential PET-MAD relaxed and DFT didn't. The potential was trained on r²SCAN.", "Each energy has its own size correction, for the strain between the defect and its periodic copies, which the potential finds in a cell of 315 atoms.", "Fixed settings of the search for hops, unless a run says otherwise: BFGS relaxes the defect's forms to 0.015 eV/Å or for 150 steps, whichever comes first. A band starts with 5 to 9 images between its ends, and has springs of 1 eV/Å² and the improved tangent. FIRE moves it to 0.3 eV/Å or for 25 steps, and then, with its top image climbing and looser limits for the others, to 0.04 eV/Å or for 80 steps. A band that passes a resting place is split there. A top image that hasn't settled is then moved on its own, by BFGS. A hop is given up if its ends relax to other places, if over 0.12 eV/Å is left on its top image, or if an atom jumps over 2.2 Å between images. In a larger cell BFGS relaxes each form and saddle to 0.01 eV/Å or for 110 steps, with a saddle kept from moving along its band. Any band still running 120 minutes into the search is stopped, and so is any relaxation at 180 minutes.", "Fixed settings of DFT's correction of a hop: it takes up to 10 quasi-Newton steps, which start from the potential's force constants and move no atom over 0.2 Å. They end once the next is predicted to change the energy by under 0.02 eV, or 0.06 after the last that is allowed, and that change is added. A saddle whose first forces reach 0.15 eV/Å (rms) is also tested by a step off it, if any step is left.", "The values leave out spin–orbit coupling."], "caution": "Some of these results are doubtful; see the notes after them.", "values": {"barrier_eV": 0.71, "path_crosses_the_crystal": "along c", "hops_calculated_in_DFT": [{"between": "two like interstitial sites", "atoms_move_by_Å": [2.84, 2.35], "saddle_above_the_lowest_form_eV": 0.71}], "neighbours_of_the_atom_that_moves_farthest": {"at_the_limiting_saddle": "3 Pt at 2.45 Å and 4 Al at 2.65 to 2.71 Å", "nearest_other_atom_there": "Al at 3.18 Å", "nearest_Pt_there_had_they_not_moved": "2.48 Å"}, "size_correction_in_the_barrier_eV": 0.06, "by_the_learned_potential_alone": {"barrier_eV": 0.54, "energies_along_the_limiting_hop_without_size_correction_eV": [0.0, 0.0, 0.2, 0.48, 0.35, 0.07, 0.0], "limiting_hop_bows_by_Å": 0.0}}, "structure": {"cell": {"a": 4.211, "c": 5.189}, "sites": [["Pt", "2d", "1/3", "2/3", 0.1662], ["Al", "1a", 0, 0, 0], ["Al", "2d", "1/3", "2/3", 0.647]], "relaxed_in": "r²SCAN", "starting_structure": "a calculated one from the Materials Project"}, "ground_state": {"method": "r²SCAN", "program": "dft", "energy_above_hull_meV_per_atom": 0, "magnetic_order": "none"}, "notes_on_the_results": {"notes": ["As the potential relaxes it, without DFT, the interstitial is at (0.00, 0.00, 0.45), with 8 Al at 2.66 to 2.93 Å and 6 Pt at 2.73 to 3.10 Å.", "As the potential relaxes it, the interstitial has equivalent places 0.5 Å apart, which the search counts as one. No saddle was sought for the step between them, so if the path needs that step, the barrier may be higher.", "On the potential's interstitial and saddle, r²SCAN found forces of 0.09 eV/Å (rms). Relaxing them in r²SCAN moved atoms by up to 0.20 Å. That took 1 step for the interstitial and 1 step for the saddle.", "Joining hops into one network in all three directions takes 1.28 eV, by a calculation that rests partly on structures which only the potential relaxed.", "In the supercell the potential has 0.48 eV for the saddle that limits its own easiest path, and on the same structures, with no atom moved, a second potential, PET-OMat, has 0.58 eV.", "The search follows a limited number of forms and hops, and can miss a lower path. Of 3 candidate hops, 2 were followed to a saddle.", "The remaining notes are on the crystal's structure and ground state.", "Learned potentials relaxed some other structures of this formula and put them higher, and DFT didn't calculate them, so one may still be lower."]}, "run_times": {"this_property": ["The learned potential PET-MAD, relaxations and nudged elastic bands for an interstitial's hops (46 atoms, at least 2 paths, minima and saddles relaxed again with 316 atoms): 92 s on 16 vCPUs (Intel Xeon).", "The learned potential PET-MAD, finite-difference Hessian to precondition DFT's steps, 2 runs (46 atoms): 28 to 31 s each on 4 vCPUs (AMD EPYC).", "r²SCAN single point, 4 runs (46 atoms, 108 k-points): 19 to 32 s each on 16 vCPUs (AMD EPYC), summing to 1.7 min.", "Together these used 55 vCPU-minutes."]}}